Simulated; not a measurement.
{"formula": "MoSe2", "space_group": "P6_3/mmc", "property": "the electronic and static permittivities, Born charges and optical vibrations at Γ", "method": {"name": "the dielectric response, starting from the crystal as relaxed in r²SCAN+D3", "program": "our DFT code", "run_in": "r²SCAN+D3", "as_run": ["Our DFT code calculated the response to a field and the vibrations at Γ by perturbation theory in r²SCAN+D3, for the relaxed crystal."], "by_quantity": ["birefringence: r²SCAN+D3, of the electrons alone, at long wavelengths; in size", "refractive index: r²SCAN+D3, of the electrons alone, at long wavelengths"], "in_general": "Perturbation theory gives the electronic permittivity and, except in most magnets, the Born charges. Where it can't take the ground state's functional, another stands in. Harmonic vibrations give the ions' part. Against measurements, r²SCAN's electronic permittivity was typically 5% off (HSE06's 2%), at worst 31% high or 66% low, and the top frequency 3%. Across 120 crystals, r²SCAN's static permittivity was typically 4% off below 20, and 21% above. Our DFT code gives the electrons' response and force constants. A repeat uses VASP. Our own scripts take slopes where runs give only forces or Berry phases, impose symmetry and sum rules, find the modes, and apply Gonze and Lee's formulas.", "caveats": ["In our tests r²SCAN's ε∞ was 7% above measurement in GaAs, but 29% in Cu₂O, whose band edge has d states."]}, "notes": ["Our DFT code calculated the response to a field and the vibrations at Γ by perturbation theory in r²SCAN+D3, for the relaxed crystal."], "caution": "Some of these results are doubtful; see the notes after them.", "structure": {"cell": {"a": 3.301, "c": 13.013}, "sites": [["Mo", "2c", "1/3", "2/3", 0.25], ["Se", "4f", "1/3", "2/3", 0.6228]], "relaxed_in": "r²SCAN+D3", "starting_structure": "a calculated one from the Materials Project"}, "values": {"electronic_permittivity": 13.0, "static_permittivity": 13.3, "refractive_index": 3.606, "birefringence": 1.368, "lowest_optical_vibration_at_Γ_in_cm⁻¹": 26, "highest_vibration_at_Γ_without_the_longitudinal_shift_in_cm⁻¹": 356, "highest_vibration_at_Γ_with_the_longitudinal_shift_in_cm⁻¹": 356}, "notes_on_the_results": {"notes": ["Electronic permittivity ε∞, with the ions held: 16.03 in the plane of a and b and 6.95 along c, with a mean of 13.00. Well below the gap and above the vibrations, the mean gives a refractive index of 3.606, and the birefringence is 1.368, with the lower index for a field along c. In r²SCAN+D3, whose gaps are usually too narrow, the least direct gap is only 1.50 eV, so the index and the figures that follow from it may be too large. In our tests r²SCAN's ε∞ was 7% above measurement in GaAs, but 29% in Cu₂O, whose band edge has d states.", "Born charges in e, as means over directions: Mo −1.35 (principal values −1.62, −1.62 and −0.81), Se +0.68 (principal values +0.41, +0.81 and +0.81).", "Static permittivity, with the ions free and the cell held: 16.5 in the plane of a and b and 7.02 along c, with a mean of 13.3. Of the 0.31 that the ions add to the mean, 0.29 comes from the vibration at 288 cm⁻¹ (kinetic energy 62% Mo and 38% Se). The polar vibrations' mean frequency, weighted by what each adds and taken over inverse squares, is 292 cm⁻¹.", "Optical vibrations at Γ, without the longitudinal shift, in cm⁻¹: 26 (×2), 46, 169 (×2), 170 (×2), 244, 249, 288 (×2), 288* (×2), 354*, 356. Those marked * are infrared-active. The lowest one's kinetic energy is 62% Se and 38% Mo, and the highest one's 62% Mo and 38% Se. With the field that a long polar wave brings, the highest frequency in any direction is 356 cm⁻¹."], "on_the_method": {"caveats": ["In r²SCAN+D3, whose gaps are usually too narrow, the least direct gap is only 1.50 eV, so the index and the figures that follow from it may be too large."]}}, "run_times": {"this_calculation": ["Our DFT code, r²SCAN+D3 DFPT Γ-point phonons, permittivity and Born charges with their ground state (6 atoms, 300 k-points, 400-point k-mesh for the field's response in a reduced basis): 1.9 min on 16 vCPUs (Intel Xeon)."]}}